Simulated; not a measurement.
{"formula": "Fe5NiAl6", "space_group": "Cmmm", "property": "relaxed structure and formation energy", "method": {"name": "r²SCAN", "program": "dft", "known_error": "On magnetic metals in our tests, it missed measured formation enthalpies by 0.08 eV per atom and volumes by 2% on average. Its competing phases and elements may have used any of our builds. Put on one zero, their energies agreed within 0.13 meV per atom in nine of ten, but about one magnetic run in fifty ended in another state."}, "notes": ["A learned potential took the relaxation's first steps, and DFT finished it. No distortion of lower symmetry was looked for, except any that an order of spins or orbitals brings, so the crystal may be unstable against one.", "The hull is built from a list of measured and predicted phases of these elements, in the same method. Most of those were relaxed by a learned potential and then loosely by DFT, which in a few left the potential's cell as it was.", "In our tests the cohesive energies of 22 transition metals missed by 0.4 eV per atom on average, and a compound carries its elements' errors in proportion.", "The states at the Fermi level are averaged over about 0.1 eV.", "A label such as Fe1 counts that element's sites, in the structure's order.", "The formation energy is relative to ferromagnetic bcc Fe, ferromagnetic fcc Ni and fcc Al.", "Our list of phases has no other structure of this formula, so none was compared.", "r²SCAN puts the magnetic metals Cr, Fe and Co too low in energy beside many of their compounds, so one that has been made can seem unstable, most of all where that element is among its competing phases. In our tests, the formation energies of CoSb, Co₂P, Zr₂Co, HfCo₂, FeGe, FeSi and Cr₃Si lay about 0.1 to 0.2 eV per atom above measured ones, but those of Pt's alloys with Cr or Fe (CrPt₃, FePt, FePt₃ and Fe₃Pt) lay about as far below.", "r²SCAN can give a metal moments that are too large, or that the real one lacks, and can choose the wrong order."], "caution": "Some of these results are doubtful; see the notes after them.", "structure": {"cell": {"a": 3.782, "b": 11.419, "c": 6.991}, "sites": [["Fe", "2a", 0, 0, 0], ["Fe", "4i", 0, 0.3349, 0], ["Fe", "4j", 0, 0.3338, 0.5], ["Ni", "2d", 0, 0, 0.5], ["Al", "4l", 0, 0.5, 0.2622], ["Al", "8n", 0, 0.1661, 0.2581]], "relaxed_in": "r²SCAN", "before_relaxation": {"source": "a calculated one from the Alexandria database", "space_group": "Cmmm", "cell": {"a": 4.066, "b": 12.184, "c": 5.735}, "sites": [["Fe", "2a", 0, 0, 0], ["Fe", "4i", 0, 0.3342, 0], ["Fe", "4j", 0, 0.3345, 0.5], ["Ni", "2d", 0, 0, 0.5], ["Al", "4l", 0, 0.5, 0.2473], ["Al", "8n", 0, 0.1682, 0.2497]]}}, "values": {"formation_energy_eV_per_atom": -0.28, "energy_above_hull_meV_per_atom": 44, "cohesive_energy_eV_per_atom": 4.41, "band_gap_eV": 0.0, "states_at_fermi_level_per_eV_per_atom": 0.42, "unenhanced_sommerfeld_coefficient_mJ_per_K2_per_mol_of_atoms": 0.99, "density_g_per_cm3": 5.5, "volume_Å3_per_atom": 12.58, "magnetic_order": "ferrimagnetic", "kind_of_order_is_decided_in_this_method": true, "net_moment_μB_per_formula_unit": 2.91, "dimensions_of_bonding": 3, "is_polar": false, "nearest_neighbours_Å": {"Fe–Al": 2.52, "Ni–Al": 2.52}, "neighbours": {"Fe1": "8 Al (4 at 2.62 and 4 at 2.63 Å) and 4 Fe at 2.67 Å [cuboctahedron]", "Fe2": "8 Al (4 at 2.61, 2 at 2.63 and 2 at 2.64 Å) and 4 Fe (2 at 2.67 and 2 at 2.71 Å) [cuboctahedron]", "Fe3": "8 Al (2 at 2.52, 4 at 2.54 and 2 at 2.55 Å), 2 Ni at 2.68 Å and 2 Fe at 2.69 Å [cuboctahedron]", "Ni": "8 Al (4 at 2.52 and 4 at 2.54 Å) and 4 Fe at 2.68 Å [cuboctahedron]", "Al1": "2 Ni at 2.52 Å, 6 Fe (2 at 2.52 and 4 at 2.63 Å) and 4 Al at 2.68 Å [cuboctahedron]", "Al2": "7 Fe at 2.54 to 2.64 Å, 1 Ni at 2.54 Å and 4 Al (2 at 2.68 and 2 at 2.69 Å) [cuboctahedron]"}, "shortest_distances_of_other_pairs_Å": {"Ni–Ni": 3.78}, "lowest_mixture_of_other_formulas": [{"formula": "Fe3Al4", "space_group": "C2/m", "share_of_atoms": 0.467, "formation_energy_eV_per_atom": -0.251, "structure_is_by_analogy": true}, {"formula": "Fe2Al", "space_group": "P-3m1", "share_of_atoms": 0.325, "formation_energy_eV_per_atom": -0.227, "structure_is_from": "Alexandria"}, {"formula": "Ni2Al3", "space_group": "P-3m1", "share_of_atoms": 0.208, "formation_energy_eV_per_atom": -0.64, "structure_is_from": "the Materials Project"}], "energy_above_that_mixture_meV_per_atom": 44}, "notes_on_the_results": {"notes": ["The crystal's relaxation moved far from the starting structure."]}, "run_times": {"relaxation_and_ground_state": ["The learned potential PET-OMat, first guess at the structure, which DFT may not use (12 atoms): 12 s on 4 vCPUs (Intel Xeon).", "r²SCAN single point (12 atoms, 72 k-points, spin-polarised): 3.1 min on 4 vCPUs (AMD EPYC).", "r²SCAN single point, 5 runs (12 atoms, spin-polarised): from 23 s (288 k-points, light settings) to 3.1 min (648 k-points) on 16 vCPUs (AMD EPYC), summing to 8.1 min.", "r²SCAN relaxation, 13 runs (spin-polarised): from 12 s (12 atoms, 240 k-points, 5 steps) to 48 s (24 atoms, 140 k-points, 8 steps) on 16 vCPUs (AMD EPYC), summing to 5.8 min.", "r²SCAN single point (12 atoms, 320 k-points, light settings): 10 s on 4 vCPUs (AMD EPYC).", "r²SCAN single point, 53 runs (spin-polarised): from 8 s (12 atoms, 320 k-points, light settings) to 75 s (24 atoms, 192 k-points, light settings) on 16 vCPUs (AMD EPYC), summing to 19 min.", "r²SCAN relaxation (12 atoms, 320 k-points, spin-polarised, 3 steps): 3.6 min on 16 vCPUs (AMD EPYC).", "r²SCAN single point with band energies (12 atoms, 540 k-points, bands at 244 k-points, spin-polarised): 18 s on 16 vCPUs (AMD EPYC).", "Together these used 9.9 vCPU-hours."]}}